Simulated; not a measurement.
{"formula": "La2NiTiO6", "space_group": "R-3", "property": "refractive index and optical absorption", "method": {"name": "r²SCAN+U by independent particles, moved to HSE06's gap, without excitons, local fields, phonons or spin–orbit coupling", "program": "dft", "known_error": "We have no test on magnets, and in our tests on 54 other crystals with direct gaps over 1.2 eV, it missed the refractive index measured below the gap by 3% on average."}, "notes": ["In a magnet one shift for all transitions is crude, and those within an ion's own shell, which colour many such crystals, are missing. r²SCAN+U misplaces the f levels of La, so the transitions from or to them are unreliable.", "The onsets share the error of HSE06's gap. In our tests on 44 magnetic insulators of 3d metals, HSE06 missed the measured gap, mostly an edge of absorption, by 0.7 eV on average, and was usually too wide.", "The remaining notes are on the crystal's structure and ground state.", "In our tests on oxides of divalent Mn or Ni, the gap in r²SCAN with a U was mostly too narrow, by up to 1.8 eV.", "r²SCAN+U can choose the wrong magnetic order, or give one to a crystal that really has none."], "caution": "Some of these results are doubtful; see the notes after them.", "structure": {"cell": {"a": 5.596, "c": 13.395}, "sites": [["La", "6c", 0, 0, 0.2493], ["Ni", "3a", 0, 0, 0], ["Ti", "3b", 0, 0, 0.5], ["O", "18f", 0.0106, 0.4341, 0.2488]], "relaxed_in": "r²SCAN+U (U = 2.4 eV on Ni and 1.4 eV on Ti)", "starting_structure": "a calculated one from the Alexandria database"}, "values": {"refractive_index_at_long_wavelengths": 2.2, "electronic_permittivity": 4.83, "refractive_index_at_589_nm": 2.26, "refractive_index_at_589_nm_by_polarisation": {"across c": 2.28, "along c": 2.21}, "birefringence_at_long_wavelengths": 0.059, "birefringence_at_589_nm": 0.062, "abbe_number": 29, "onset_of_direct_absorption_at_1_per_μm_eV": 4.61, "onset_above_band_gap_eV": 0.06, "onset_of_direct_absorption_at_10_per_μm_eV": 4.7, "direct_absorption_at_589_nm_per_μm": 0, "efficiency_of_an_ideal_solar_cell_0.5_μm_thick_by_direct_absorption_percent": 0.0}, "ground_state": {"method": "r²SCAN+U", "program": "dft", "energy_above_hull_meV_per_atom": 7, "magnetic_order": "antiferromagnetic"}, "notes_on_the_results": {"notes": ["Every transition is moved up by 1.07 eV, which makes the least direct gap 4.55 eV, as in HSE06. That is also its band gap.", "The transition across r²SCAN+U's least direct gap is weak: its Kane energy 2|p|²/m is 0.12 eV, as a mean over polarisations (0.18 across c and 0.00 along c). That is summed over the 2 transitions within about 0.03 eV of the lowest. The first transition at that point whose mean Kane energy is 1 eV or more lies 1.61 eV higher.", "The polarisations' onsets lie close together: their spread, from where one reaches 1 per μm to where all do, is 0.03 eV.", "Up to 12 eV, the mean ε₂, smoothed by 0.1 eV, has peaks of 1.8 at 4.9 eV, 6.0 at 6.4 eV, 5.2 at 7.3 eV and 6.6 at 9.0 eV.", "The order of its spins splits polarisations that the given structure makes alike, so the spread of the onsets is unsure, and the birefringence may owe something to that order.", "The remaining notes are on the crystal's structure and ground state.", "The crystal lies 7 meV per atom above another structure of this formula, one from the Materials Project in space group P2_1/c."]}, "run_times": {"this_property": ["HSE06 single point with band energies (20 atoms, 24 k-points, bands at 5 k-points, spin-polarised): 69 s on 16 vCPUs (AMD EPYC).", "r²SCAN+U single point with independent-particle optics (20 atoms, 200 k-points, 211 bands, k·p interpolation between the k-points, spin-polarised): 2.9 min on 16 vCPUs (AMD EPYC).", "r²SCAN+U single point with independent-particle optics (20 atoms, 200 k-points, 1 k-point for the optics, 99 empty bands, spin-polarised): 1.9 min on 16 vCPUs (AMD EPYC).", "Together these used 95 vCPU-minutes."]}}